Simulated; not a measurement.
{"formula": "Ni3Cu4Ge2", "space_group": "P-62m", "property": "Bader charges", "method": {"name": "r²SCAN, with Bader's analysis of the density", "program": "our DFT code", "known_error": "In our tests on over 100 crystals, our DFT code's and VASP's mean charges of an element differed by 0.01 e in the median, and by about 0.3 e at most, in perchlorates, where our DFT code's match a calculation with all the electrons."}, "notes": ["Sites are numbered by element in the order of the structure's list, and are given only where an element's atoms differ by 0.05 e or more.", "A Bader charge is not an oxidation state: in a salt it's usually smaller, and in an alloy it also counts how the atoms share the space.", "Our own script averages the atoms' charges, and gives any maximum of the density on a bond between two like atoms of a non-metal or metalloid to those atoms.", "Electrons between the atoms, as in an electride, count as an atom's unless the density has a maximum there."], "values": {"mean_charges_e": {"Ni": -0.04, "Cu": 0.02, "Ge": 0.02}, "charges_of_unlike_sites_e": {"Cu1": -0.07, "Cu2": 0.05}, "mean_basin_volumes_Å3": {"Ni": 11.4, "Cu": 11.2, "Ge": 13.3}}, "structure": {"cell": {"a": 6.794, "c": 2.644}, "sites": [["Ni", "3f", 0.3751, 0, 0], ["Cu", "1a", 0, 0, 0], ["Cu", "3g", 0.7061, 0, 0.5], ["Ge", "2d", "1/3", "2/3", 0.5]], "relaxed_in": "r²SCAN", "starting_structure": "a calculated one from the Alexandria database"}, "ground_state": {"method": "r²SCAN", "program": "our DFT code", "energy_above_hull_meV_per_atom": 102, "magnetic_order": "none"}, "run_times": {"this_property": ["Our DFT code, r²SCAN single point with Bader charges (9 atoms, 1,216 k-points): 2.7 min on 4 vCPUs (Intel Xeon)."]}}